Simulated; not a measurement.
{"formula": "CaAg9Sn2", "space_group": "R-3m", "property": "Bader charges", "method": {"name": "r²SCAN, with Bader's analysis of the density", "program": "our DFT code", "known_error": "In our tests on over 100 crystals, our DFT code's and VASP's mean charges of an element differed by 0.01 e in the median, and by about 0.3 e at most, in perchlorates, where our DFT code's match a calculation with all the electrons."}, "notes": ["Sites are numbered by element in the order of the structure's list, and are given only where an element's atoms differ by 0.05 e or more.", "A Bader charge is not an oxidation state: in a salt it's usually smaller, and in an alloy it also counts how the atoms share the space.", "Our own script averages the atoms' charges, and gives any maximum of the density on a bond between two like atoms of a non-metal or metalloid to those atoms.", "Electrons between the atoms, as in an electride, count as an atom's unless the density has a maximum there.", "The values leave out spin–orbit coupling.", "The remaining notes are on the crystal's structure and ground state.", "r²SCAN puts grey tin, the reference for Sn, about 0.1 eV per atom too far below white tin, the metal (against the real difference in Mehl et al., arXiv:2010.07168). So a metal's formation energy can be about 0.1 eV too high for each Sn atom, as our fit to measured intermetallics also finds, with a wide scatter. That changes its energy above the hull only where elemental Sn is a competing phase."], "values": {"mean_charges_e": {"Ca": 1.47, "Ag": -0.19, "Sn": 0.13}, "charges_of_unlike_sites_e": {"Ag1": -0.09, "Ag2": -0.3, "Ag3": -0.17}, "mean_basin_volumes_Å3": {"Ca": 15.4, "Ag": 19.8, "Sn": 25.8}}, "structure": {"cell": {"a": 5.587, "c": 27.19}, "sites": [["Ca", "3a", 0, 0, 0], ["Ag", "3b", 0, 0, 0.5], ["Ag", "6c", 0, 0, 0.334], ["Ag", "18h", 0.1646, 0.8354, 0.2486], ["Sn", "6c", 0, 0, 0.1439]], "relaxed_in": "r²SCAN", "starting_structure": "a calculated one from the Alexandria database"}, "ground_state": {"method": "r²SCAN", "program": "our DFT code", "energy_above_hull_meV_per_atom": 107, "magnetic_order": "none"}, "run_times": {"this_property": ["Our DFT code, r²SCAN single point with Bader charges (12 atoms, 392 k-points): 48 s on 4 vCPUs (Intel Xeon)."]}}